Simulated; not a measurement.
{"formula": "Gd4N2SeS2", "space_group": "C2/m", "property": "Mössbauer parameters", "of": {"nucleus": "155Gd"}, "method": {"name": "r²SCAN", "program": "dft", "known_error": "In our tests its isomer shifts missed 17 measured ones by 0.02 mm/s on average, of a range of 0.7."}, "notes": ["The parameters are for atoms at rest. Velocities are for the γ ray of 86.5 keV. The coupling is eQVzz, for the ground level's tabulated quadrupole moment Q of +1270 mb (Stone, IAEA, INDC(NDS)-0833, 2021). A site's number counts its element's sites in the structure's order.", "The isomer shift is against a source in SmPd₃, from the density at the nucleus by a straight line that is fitted to the measured shifts of 17 sites. Thirteen of those sites are in closely related silicides, and none is in an oxide. In our tests on three metals, Vzz was 0.4 to 1.6 times the measured one.", "Spin–orbit coupling is left out, which can move the gradients at and beside Gd. In our tests it moved some heavy elements' by next to nothing, and Bi's in Bi₂Se₃ by over half.", "The gradients are those of the magnetic state, whose order, uneven filling of the orbitals or slight distortion can give a site a gradient or an asymmetry that the structure's symmetry forbids.", "The remaining notes are on the crystal's structure and ground state.", "The gap in r²SCAN is typically 20 to 30% too narrow, by our tests.", "r²SCAN can choose the wrong magnetic order, or give one to a crystal that really has none."], "caution": "The crystal's structure or ground state is in some doubt; see the notes after the results.", "structure": {"cell": {"a": 13.138, "b": 3.902, "c": 10.177, "beta": 128.86}, "sites": [["Gd", "4i", 0.2448, 0, 0.3564], ["Gd", "4i", 0.4375, 0, 0.1527], ["N", "4i", 0.3546, 0, 0.6372], ["Se", "2a", 0, 0, 0], ["S", "4i", 0.171, 0, 0.7791]], "relaxed_in": "r²SCAN", "starting_structure": "a calculated one, made by putting other elements into a structure from the Materials Project or the Crystallography Open Database and relaxing it with the learned potential PET-OMat"}, "values": {"sites": {"Gd1": {"isomer_shift_mm_per_s": 0.48, "quadrupole_coupling_mm_per_s": 8.6, "Vzz_1e21_V_per_m2": 19.5, "asymmetry": 0.08, "Vzz_axis": "at 77° to its shortest bond (to N)"}, "Gd2": {"isomer_shift_mm_per_s": 0.48, "quadrupole_coupling_mm_per_s": -7.28, "Vzz_1e21_V_per_m2": -16.5, "asymmetry": 0.2, "Vzz_axis": "at 16° to its shortest bond (to N)"}}, "mean_isomer_shift_mm_per_s": 0.48}, "ground_state": {"method": "r²SCAN", "program": "dft", "energy_above_hull_meV_per_atom": 25, "magnetic_order": "antiferromagnetic"}, "notes_on_the_results": {"notes": ["No hyperfine field is given, since in our tests at Eu and Gd its contact part was 3 to 8 times the whole measured field.", "The remaining notes are on the crystal's structure and ground state.", "In rougher runs, whose k-points may differ, another magnetic order lies only 2.7 meV per Gd above the one that is given, and has a gap in r²SCAN that is about 0.4 eV narrower."]}, "run_times": {"this_property": ["r²SCAN single point with electric field gradients (9 atoms, 180 k-points, spin-polarised): 51 s on 16 vCPUs (Intel Xeon)."]}}